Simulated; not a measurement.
{"formula": "NaCrAsO", "space_group": "Pmma", "property": "band gap", "method": {"name": "HSE06, without phonons or spin–orbit coupling", "program": "dft", "known_error": "In our tests HSE06 left no gap in two magnets that are measured to have one of about 1 eV or more."}, "notes": ["The calculation keeps the crystal's symmetry, so it could miss a gap that needs orbitals or charges to order, or atoms to pair.", "The remaining notes are on the crystal's structure and ground state.", "r²SCAN can give a metal moments that are too large, or that the real one lacks, and can choose the wrong order."], "values": {"band_gap_eV": 0.0}, "structure": {"cell": {"a": 5.557, "b": 3.508, "c": 6.959}, "sites": [["Na", "2e", 0.25, 0, 0.3709], ["Cr", "2b", 0, 0.5, 0], ["As", "2e", 0.25, 0, 0.8069], ["O", "2f", 0.25, 0.5, 0.1789]], "relaxed_in": "r²SCAN", "starting_structure": "a calculated one from the Open Quantum Materials Database"}, "ground_state": {"method": "r²SCAN", "program": "dft", "energy_above_hull_meV_per_atom": 266, "band_gap_eV": 0.0, "magnetic_order": "ferromagnetic"}, "notes_on_the_results": {"notes": ["Neither spin has a gap at the Fermi level in HSE06."]}, "run_times": {"this_property": ["HSE06 single point with band energies (8 atoms, 108 k-points, bands at 10 k-points, spin-polarised): 53 s on 16 vCPUs (Intel Xeon).", "PBEsol+U single point, 2 runs (8 atoms, 24 k-points, spin-polarised): 6 to 7 s each on 4 vCPUs (Intel Xeon).", "PBEsol+U search for the lowest filling of the orbitals (8 atoms, 24 k-points, spin-polarised, light settings): 10 s on 4 vCPUs (Intel Xeon).", "HSE06 single point (8 atoms, 108 k-points, spin-polarised): 35 s on 16 vCPUs (Intel Xeon).", "Together these used 25 vCPU-minutes."]}}